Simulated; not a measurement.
{"material": "Ag₃Sn on InAlAs₂(110)", "family": "metallic compounds on III–V and II–VI semiconductors", "design": {"semiconductor": "InAlAs2", "face": "(110)", "contact": "Ag3Sn"}, "name": "Ag₃Sn on InAlAs₂(110)", "semiconductor": "InAlAs2", "semiconductor_face": "(110)", "contact": "Ag3Sn", "contact_structure": "relaxed from COD 9011118", "contact_space_group": "Pmmn", "spin": "none, so any magnetic order is left out", "terminating_element": null, "segregated_element": null, "method": "Periodic cells of alternating semiconductor and contact, each with two interfaces and its own orientation of the contact, which takes the strain. The learned potential PET-MAD chose each cell's endings and arrangement. Our DFT code then relaxed all but the semiconductor's middle in r²SCAN (PAW, 480 eV). A barrier joins r²SCAN's Fermi level to the bulk's HSE06 band edges through the electrostatic potential in that middle, with spin–orbit coupling in the valence edge. It and the interface energy are means of the cell's two interfaces. The interface energy is against the bulk semiconductor and the strained contact, whose strain energy is the learned potential's, at the chemical potentials given, which are in the middle of any range that is left free, and against the pure element for any added atoms. That with no reservoir has each cell at the potentials that favour it least, of those that the two crystals allow with the difference between the two mixed elements held as given. A relaxation has settled once its forces are under 0.12 eV/Å and the next step promises under 0.03 eV, or once they are under 0.35 eV/Å and two steps have gained under 0.03 eV.", "check_against_measurements": {"summary": "This method failed its comparison with measurements on such contacts. Against 47 published barriers of cleanly laid contacts on III–V crystals, nearly all pure metals and two on an antimony-covered face, it was 0.30 eV off (root mean square), and 0.19 eV too low on average. The difference between two contacts on one crystal was 0.22 eV off, which is worse than the 0.17 eV of predicting none, though the difference between two semiconductors under one metal did beat that. These compounds, the ordered alloys and interface energies are unchecked. So these values are this method's, and aren't known to be a real contact's.", "properties": {}}, "notes": ["arsenic's chemical potential is against its layers as r²SCAN relaxed them, which lie much further apart than in grey arsenic", "every interface is clean and at 0 K; the search lets the outer 3 to 4 Å of each crystal mix, which for a reactive metal can take up most or all of the contact, as that may be only 11 Å thick", "the search is short and can miss the lowest arrangement, and the barriers have no image lowering or band bending", "the k-mesh is shifted to leave out the zone's centre, so states at a band's very edge aren't sampled; a negative barrier means that the Fermi level lies in the band, and its size is rough", "VASP supplied the band edges' small steps from the k-mesh to the true extrema, and the spin–orbit shift", "the two mixed elements' chemical potentials differ as the energies of formation of InAs and AlAs do, or as nearly as the contact allows", "InAlAs₂ is an ordered crystal, which stands for the alloy with equal parts"], "electron_barrier_eV": 0.71, "hole_barrier_eV": 0.65, "hse06_band_gap_eV": 1.36, "interface_energy_J_per_m2": 0.65, "interface_energy_with_no_reservoir_J_per_m2": 0.67, "values_are": "means over the cells", "cells_without_a_result": 0, "barrier_standard_error_eV": 0.07, "barrier_standard_error_is": "from the 0.14 eV by which such a contact's cells usually scatter", "chemical_potentials_against_the_elements_eV": {"In": -0.37, "Al": -0.85, "As": -0.37, "Ag": -0.01, "Sn": -0.03}, "cells": [{"contact_face": "(100)", "contact_strains_percent": [6.3, -2.1], "area_angstrom2": 98.1, "formula": "Ag63Al24As52In27Sn22", "electron_barrier_eV": 0.63, "hole_barrier_eV": 0.73, "interface_energy_J_per_m2": 0.65, "k_mesh": [4, 2, 1], "largest_force_eV_per_angstrom": 0.065, "relaxation_settled": true, "thickest_mixed_layer_angstrom": 0.1, "contact_atoms": 85, "contact_atoms_over_3.6_angstrom_from_the_semiconductors": 61, "structure_from_the_learned_potential": {"lattice_angstrom": [[0.0, 5.901, 0.0], [-16.622, 0.0, 0.0], [8.021, 0.501, 43.979]], "species": ["Sn", "Ag", "Ag", "Ag", "Sn", "Ag", "Ag", "Ag", "Ag", "Ag", "Sn", "Ag", "Ag", "Ag", "Ag", "Ag", "Ag", "Ag", "Sn", "Ag", "Ag", "Sn", "Sn", "Ag", "As", "As", "Sn", "As", "As", "In", "In", "In", "Al", "Al", "As", "As", "Al", "As", "Al", "As", "As", "As", "As", "As", "In", "In", "In", "In", "Al", "Al", "Al", "Al", "As", "As", "As", "As", "As", "As", "As", "As", "In", "In", "In", "In", "Al", "As", "Al", "As", "Al", "As", "Al", "As", "As", "As", "As", "As", "In", "In", "In", "In", "Al", "As", "Al", "As", "Al", "As", "Al", "As", "As", "As", "As", "As", "In", "In", "In", "In", "Al", "As", "Al", "As", "Al", "As", "Al", "As", "As", "As", "As", "As", "In", "In", "In", "In", "Al", "Al", "Al", "Al", "As", "As", "As", "As", "As", "In", "In", "As", "As", "In", "In", "As", "Ag", "Sn", "Ag", "Ag", "Ag", "Ag", "Ag", "Sn", "Ag", "Sn", "Ag", "Ag", "Ag", "Sn", "Sn", "Ag", "Ag", "Ag", "Ag", "Ag", "Ag", "Ag", "Ag", "Sn", "Ag", "Ag", "Ag", "Ag", "Ag", "Ag", "Ag", "Ag", "Ag", "Sn", "Sn", "Sn", "Ag", "Ag", "Ag", "Ag", "Ag", "Ag", "Ag", "Ag", "Ag", "Sn", "Sn", "Sn", "Ag", "Ag", "Ag", "Ag", "Ag", "Ag", "Ag", "Ag", "Ag", "Sn", "Sn", "Sn"], "cartesian_positions_angstrom": [[-8.532, 4.505, -18.433], [-0.065, 3.041, -18.296], [-11.307, 6.036, -18.379], [-11.257, 3.053, -18.379], [-14.09, 4.525, -18.282], [-5.732, 3.04, -18.336], [-13.911, 1.54, -18.326], [-8.463, 1.551, -18.353], [-3.151, 1.219, -18.358], [-5.904, 5.999, -18.306], [-2.92, 4.197, -18.193], [-0.415, 6.054, -18.18], [-1.763, 2.259, -16.187], [-10.306, 4.583, -16.102], [-7.565, 3.031, -16.085], [-4.957, 4.612, -16.015], [-15.9, 4.594, -15.98], [-12.926, 3.016, -16.036], [-10.278, 1.566, -16.01], [-12.912, 5.967, -15.862], [-7.663, 5.999, -15.853], [-15.558, 1.533, -15.926], [-4.903, 1.556, -15.927], [-2.079, 5.361, -15.662], [-8.245, 4.606, -13.622], [-12.524, 4.633, -13.574], [-2.066, 2.751, -13.558], [-3.986, 4.586, -13.477], [-0.159, 4.602, -13.441], [-6.116, 2.979, -13.51], [-14.64, 3.02, -13.482], [-10.402, 3.03, -13.483], [-8.282, 5.871, -11.486], [-12.482, 5.89, -11.448], [-10.378, 1.316, -11.493], [-6.208, 1.322, -11.48], [-4.13, 5.885, -11.393], [-14.552, 1.342, -11.461], [-0.006, 5.906, -11.369], [-2.075, 1.359, -11.329], [-8.309, 4.547, -9.388], [-12.451, 4.546, -9.37], [-4.177, 4.553, -9.322], [-16.594, 4.556, -9.312], [-10.38, 2.93, -9.386], [-6.241, 2.931, -9.377], [-14.528, 2.942, -9.36], [-2.076, 3.007, -9.288], [-8.314, 5.887, -7.282], [-12.457, 5.891, -7.275], [-4.17, 5.911, -7.253], [-16.608, 5.914, -7.248], [-10.384, 1.344, -7.292], [-6.245, 1.348, -7.284], [-14.528, 1.346, -7.279], [-2.078, 1.338, -7.267], [-12.467, 4.554, -5.194], [-8.311, 4.554, -5.194], [-4.156, 4.554, -5.194], [0.0, 4.554, -5.194], [-14.545, 2.951, -5.194], [-10.389, 2.951, -5.194], [-6.233, 2.951, -5.194], [-2.078, 2.951, -5.194], [-12.467, 0.0, -3.117], [-14.545, 1.348, -3.117], [-8.311, 0.0, -3.117], [-10.389, 1.348, -3.117], [-4.156, 0.0, -3.117], [-6.233, 1.348, -3.117], [0.0, 0.0, -3.117], [-2.078, 1.348, -3.117], [-12.467, 4.554, -1.039], [-8.311, 4.554, -1.039], [-4.156, 4.554, -1.039], [0.0, 4.554, -1.039], [-14.545, 2.951, -1.039], [-10.389, 2.951, -1.039], [-6.233, 2.951, -1.039], [-2.078, 2.951, -1.039], [-12.467, 0.0, 1.039], [-14.545, 1.348, 1.039], [-8.311, 0.0, 1.039], [-10.389, 1.348, 1.039], [-4.156, 0.0, 1.039], [-6.233, 1.348, 1.039], [0.0, 0.0, 1.039], [-2.078, 1.348, 1.039], [-12.467, 4.554, 3.117], [-8.311, 4.554, 3.117], [-4.156, 4.554, 3.117], [0.0, 4.554, 3.117], [-14.545, 2.951, 3.117], [-10.389, 2.951, 3.117], [-6.233, 2.951, 3.117], [-2.078, 2.951, 3.117], [-12.467, 0.0, 5.194], [-14.545, 1.348, 5.194], [-8.311, 0.0, 5.194], [-10.389, 1.348, 5.194], [-4.156, 0.0, 5.194], [-6.233, 1.348, 5.194], [0.0, 0.0, 5.194], [-2.078, 1.348, 5.194], [-4.153, 4.52, 7.214], [-8.335, 4.554, 7.279], [-16.607, 4.552, 7.284], [-12.468, 4.566, 7.294], [-6.255, 2.961, 7.267], [-2.059, 2.947, 7.277], [-10.401, 2.942, 7.279], [-14.541, 2.944, 7.279], [-4.172, 5.877, 9.246], [-8.303, 5.89, 9.36], [-12.473, 5.947, 9.357], [-16.635, 5.867, 9.384], [-6.241, 1.313, 9.321], [-2.08, 1.289, 9.332], [-14.568, 1.36, 9.4], [-10.376, 1.372, 9.411], [-4.178, 4.315, 11.12], [-14.595, 3.122, 11.359], [-10.34, 3.153, 11.366], [-12.471, 4.714, 11.489], [-8.154, 4.685, 11.517], [-2.063, 2.745, 11.494], [-6.269, 2.722, 11.517], [-0.138, 4.663, 11.545], [-6.84, 0.531, 13.524], [-4.02, 5.349, 13.576], [-1.434, 0.783, 13.632], [-12.575, 0.289, 13.726], [-4.255, 2.274, 13.827], [-9.489, 4.982, 13.878], [-12.678, 3.233, 13.922], [-15.301, 1.804, 13.895], [-15.374, 4.854, 13.915], [-9.849, 1.884, 13.943], [-1.547, 3.63, 14.088], [-7.123, 3.31, 14.082], [-3.203, 0.735, 16.199], [-11.504, 4.842, 16.149], [-6.052, 4.983, 16.128], [-14.283, 0.441, 16.191], [-0.442, 2.06, 16.219], [-11.611, 1.876, 16.214], [-8.701, 0.531, 16.231], [-14.404, 3.411, 16.229], [-3.414, 3.64, 16.236], [-5.944, 1.968, 16.257], [-8.9, 3.445, 16.289], [-0.537, 5.061, 16.307], [-10.618, 3.416, 18.615], [-16.103, 3.561, 18.591], [-5.1, 3.53, 18.587], [-7.939, 4.932, 18.613], [-13.417, 4.932, 18.571], [-2.421, 5.067, 18.584], [-10.562, 0.455, 18.566], [-16.046, 0.6, 18.574], [-5.028, 0.548, 18.566], [-7.828, 1.995, 18.616], [-13.332, 1.992, 18.576], [-2.245, 2.139, 18.571], [-8.849, 3.468, 20.999], [-14.352, 3.491, 20.927], [-3.334, 3.575, 20.919], [-8.854, 0.53, 20.972], [-14.334, 0.531, 20.922], [-3.315, 0.638, 20.913], [-11.477, 1.938, 20.98], [-0.377, 2.059, 20.911], [-5.972, 2.055, 20.937], [-11.582, 4.891, 20.97], [-0.536, 5.013, 20.92], [-6.088, 5.01, 20.951], [-10.565, 3.331, 23.39], [-16.087, 3.536, 23.272], [-5.054, 3.541, 23.298], [-7.94, 4.99, 23.35], [-13.43, 4.998, 23.331], [-2.408, 5.042, 23.255], [-10.602, 0.366, 23.348], [-16.104, 0.581, 23.244], [-5.045, 0.581, 23.281], [-7.805, 1.992, 23.342], [-13.396, 2.035, 23.271], [-2.249, 2.091, 23.238]]}, "structure_relaxed_in_r2scan": {"lattice_angstrom": [[0.0, 5.901, 0.0], [-16.622, 0.0, 0.0], [8.004, 0.514, 43.995]], "species": ["Sn", "Ag", "Ag", "Ag", "Sn", "Ag", "Ag", "Ag", "Ag", "Ag", "Sn", "Ag", "Ag", "Ag", "Ag", "Ag", "Ag", "Ag", "Sn", "Ag", "Ag", "Sn", "Sn", "Ag", "As", "As", "Sn", "As", "As", "In", "In", "In", "Al", "Al", "As", "As", "Al", "As", "Al", "As", "As", "As", "As", "As", "In", "In", "In", "In", "Al", "Al", "Al", "Al", "As", "As", "As", "As", "As", "As", "As", "As", "In", "In", "In", "In", "Al", "As", "Al", "As", "Al", "As", "Al", "As", "As", "As", "As", "As", "In", "In", "In", "In", "Al", "As", "Al", "As", "Al", "As", "Al", "As", "As", "As", "As", "As", "In", "In", "In", "In", "Al", "As", "Al", "As", "Al", "As", "Al", "As", "As", "As", "As", "As", "In", "In", "In", "In", "Al", "Al", "Al", "Al", "As", "As", "As", "As", "As", "In", "In", "As", "As", "In", "In", "As", "Ag", "Sn", "Ag", "Ag", "Ag", "Ag", "Ag", "Sn", "Ag", "Sn", "Ag", "Ag", "Ag", "Sn", "Sn", "Ag", "Ag", "Ag", "Ag", "Ag", "Ag", "Ag", "Ag", "Sn", "Ag", "Ag", "Ag", "Ag", "Ag", "Ag", "Ag", "Ag", "Ag", "Sn", "Sn", "Sn", "Ag", "Ag", "Ag", "Ag", "Ag", "Ag", "Ag", "Ag", "Ag", "Sn", "Sn", "Sn", "Ag", "Ag", "Ag", "Ag", "Ag", "Ag", "Ag", "Ag", "Ag", "Sn", "Sn", "Sn"], "cartesian_positions_angstrom": [[-8.505, 4.483, -18.495], [-0.082, 3.034, -18.268], [-11.298, 6.038, -18.383], [-11.239, 3.031, -18.401], [-14.108, 4.492, -18.308], [-5.734, 3.032, -18.351], [-13.851, 1.528, -18.33], [-8.462, 1.537, -18.344], [-3.177, 1.251, -18.376], [-5.944, 6.017, -18.293], [-2.849, 4.233, -18.185], [-0.456, 6.071, -18.192], [-1.787, 2.248, -16.173], [-10.296, 4.556, -16.16], [-7.554, 3.026, -16.098], [-4.966, 4.587, -16.065], [-15.93, 4.643, -16.001], [-12.921, 3.027, -16.053], [-10.296, 1.558, -15.988], [-12.932, 5.961, -15.894], [-7.686, 6.006, -15.854], [-15.546, 1.576, -15.939], [-4.956, 1.545, -15.927], [-2.099, 5.36, -15.636], [-8.234, 4.62, -13.609], [-12.541, 4.63, -13.571], [-2.063, 2.778, -13.553], [-4.002, 4.591, -13.485], [-0.144, 4.604, -13.427], [-6.123, 2.97, -13.509], [-14.638, 3.011, -13.464], [-10.392, 3.045, -13.49], [-8.283, 5.884, -11.478], [-12.488, 5.889, -11.445], [-10.385, 1.325, -11.494], [-6.204, 1.323, -11.46], [-4.129, 5.879, -11.397], [-14.554, 1.34, -11.437], [-0.006, 5.9, -11.363], [-2.075, 1.352, -11.336], [-8.312, 4.551, -9.377], [-12.45, 4.551, -9.358], [-4.173, 4.554, -9.315], [-16.602, 4.556, -9.298], [-10.38, 2.927, -9.394], [-6.24, 2.94, -9.382], [-14.528, 2.953, -9.362], [-2.077, 3.0, -9.305], [-8.313, 5.892, -7.285], [-12.455, 5.897, -7.277], [-4.166, 5.914, -7.258], [-16.61, 5.918, -7.25], [-10.383, 1.352, -7.285], [-6.243, 1.355, -7.282], [-14.529, 1.354, -7.276], [-2.078, 1.347, -7.266], [-12.467, 4.554, -5.194], [-8.311, 4.554, -5.194], [-4.156, 4.554, -5.194], [0.0, 4.554, -5.194], [-14.545, 2.951, -5.194], [-10.389, 2.951, -5.194], [-6.233, 2.951, -5.194], [-2.078, 2.951, -5.194], [-12.467, 0.0, -3.117], [-14.545, 1.348, -3.117], [-8.311, 0.0, -3.117], [-10.389, 1.348, -3.117], [-4.156, 0.0, -3.117], [-6.233, 1.348, -3.117], [0.0, 0.0, -3.117], [-2.078, 1.348, -3.117], [-12.467, 4.554, -1.039], [-8.311, 4.554, -1.039], [-4.156, 4.554, -1.039], [0.0, 4.554, -1.039], [-14.545, 2.951, -1.039], [-10.389, 2.951, -1.039], [-6.233, 2.951, -1.039], [-2.078, 2.951, -1.039], [-12.467, 0.0, 1.039], [-14.545, 1.348, 1.039], [-8.311, 0.0, 1.039], [-10.389, 1.348, 1.039], [-4.156, 0.0, 1.039], [-6.233, 1.348, 1.039], [0.0, 0.0, 1.039], [-2.078, 1.348, 1.039], [-12.467, 4.554, 3.117], [-8.311, 4.554, 3.117], [-4.156, 4.554, 3.117], [0.0, 4.554, 3.117], [-14.545, 2.951, 3.117], [-10.389, 2.951, 3.117], [-6.233, 2.951, 3.117], [-2.078, 2.951, 3.117], [-12.467, 0.0, 5.194], [-14.545, 1.348, 5.194], [-8.311, 0.0, 5.194], [-10.389, 1.348, 5.194], [-4.156, 0.0, 5.194], [-6.233, 1.348, 5.194], [0.0, 0.0, 5.194], [-2.078, 1.348, 5.194], [-4.152, 4.52, 7.212], [-8.33, 4.549, 7.263], [-16.609, 4.543, 7.264], [-12.464, 4.568, 7.286], [-6.248, 2.958, 7.274], [-2.064, 2.946, 7.282], [-10.399, 2.944, 7.284], [-14.533, 2.95, 7.275], [-4.167, 5.861, 9.261], [-8.3, 5.898, 9.337], [-12.466, 5.936, 9.362], [-16.624, 5.875, 9.35], [-6.228, 1.311, 9.307], [-2.079, 1.286, 9.316], [-14.555, 1.354, 9.364], [-10.376, 1.372, 9.398], [-4.164, 4.285, 11.15], [-14.59, 3.107, 11.326], [-10.336, 3.14, 11.36], [-12.466, 4.701, 11.499], [-8.144, 4.674, 11.462], [-1.986, 2.76, 11.474], [-6.28, 2.695, 11.526], [-0.1, 4.689, 11.501], [-6.729, 0.51, 13.5], [-3.982, 5.3, 13.6], [-1.431, 0.806, 13.623], [-12.564, 0.29, 13.758], [-4.264, 2.231, 13.848], [-9.335, 5.047, 13.839], [-12.681, 3.258, 13.961], [-15.278, 1.852, 13.861], [-15.47, 4.904, 13.926], [-9.872, 1.917, 13.952], [-1.604, 3.599, 14.133], [-7.101, 3.227, 14.121], [-3.204, 0.73, 16.243], [-11.54, 4.842, 16.199], [-6.127, 4.983, 16.111], [-14.307, 0.464, 16.172], [-0.454, 2.029, 16.229], [-11.64, 1.87, 16.22], [-8.704, 0.559, 16.228], [-14.445, 3.416, 16.229], [-3.448, 3.614, 16.277], [-5.916, 1.964, 16.323], [-8.913, 3.458, 16.284], [-0.609, 5.031, 16.357], [-10.586, 3.413, 18.618], [-16.1, 3.545, 18.607], [-5.09, 3.526, 18.619], [-8.007, 4.943, 18.624], [-13.487, 4.932, 18.556], [-2.487, 5.035, 18.639], [-10.562, 0.468, 18.576], [-16.04, 0.585, 18.571], [-5.044, 0.531, 18.603], [-7.783, 2.002, 18.642], [-13.3, 1.993, 18.6], [-2.224, 2.106, 18.618], [-8.874, 3.476, 21.027], [-14.346, 3.495, 20.943], [-3.362, 3.577, 20.956], [-8.86, 0.545, 20.996], [-14.324, 0.527, 20.918], [-3.348, 0.641, 20.935], [-11.432, 1.952, 21.011], [-0.3, 2.039, 20.92], [-5.952, 2.048, 20.959], [-11.612, 4.896, 20.94], [-0.566, 4.997, 20.943], [-6.169, 4.987, 20.978], [-10.553, 3.354, 23.418], [-16.075, 3.504, 23.278], [-5.032, 3.509, 23.306], [-8.028, 5.011, 23.392], [-13.465, 5.0, 23.357], [-2.464, 5.057, 23.268], [-10.632, 0.388, 23.343], [-16.064, 0.56, 23.242], [-5.06, 0.563, 23.291], [-7.759, 2.022, 23.355], [-13.388, 2.024, 23.265], [-2.205, 2.085, 23.23]]}}, {"contact_face": "(111)", "contact_strains_percent": [6.5, -6.9], "area_angstrom2": 49.0, "formula": "Ag22Al12As26In14Sn9", "electron_barrier_eV": 0.75, "hole_barrier_eV": 0.61, "interface_energy_J_per_m2": 0.62, "rough_electron_barriers_at_the_semiconductors_upper_and_lower_faces_from_the_field_in_its_middle_eV": [0.81, 0.7], "k_mesh": [4, 4, 1], "largest_force_eV_per_angstrom": 0.04, "relaxation_settled": true, "thickest_mixed_layer_angstrom": 0.0, "contact_atoms": 31, "contact_atoms_over_3.6_angstrom_from_the_semiconductors": 21, "structure_from_the_learned_potential": {"lattice_angstrom": [[4.156, 5.901, 0.0], [-4.156, 5.901, 0.0], [-0.418, 3.38, 39.896]], "species": ["Ag", "Sn", "Ag", "Ag", "Ag", "Sn", "Ag", "Ag", "Ag", "Sn", "As", "In", "In", "As", "Al", "As", "As", "Al", "As", "As", "In", "In", "Al", "Al", "As", "As", "As", "As", "In", "In", "Al", "As", "Al", "As", "As", "As", "In", "In", "Al", "As", "Al", "As", "As", "As", "In", "In", "Al", "As", "Al", "As", "As", "As", "In", "In", "Al", "Al", "As", "As", "As", "As", "In", "In", "Sn", "Ag", "Ag", "Ag", "Sn", "Sn", "Ag", "Ag", "Ag", "Ag", "Ag", "Sn", "Ag", "Ag", "Sn", "Ag", "Ag", "Ag", "Ag", "Sn", "Ag"], "cartesian_positions_angstrom": [[0.136, 6.459, -18.453], [-0.344, 3.429, -18.449], [-2.742, 6.833, -17.796], [1.051, 9.819, -17.57], [1.815, 4.631, -16.985], [-0.879, 8.222, -16.104], [1.739, 7.314, -16.044], [-0.932, 5.333, -16.021], [0.131, 2.608, -15.718], [-0.103, 11.591, -15.612], [-0.046, 4.655, -13.604], [2.149, 8.743, -13.635], [-2.095, 8.952, -13.493], [0.095, 10.382, -13.262], [-0.017, 5.874, -11.441], [2.074, 7.21, -11.488], [-2.07, 7.268, -11.471], [0.02, 11.839, -11.317], [-0.006, 4.541, -9.361], [0.017, 10.453, -9.298], [2.075, 8.831, -9.393], [-2.066, 8.866, -9.366], [-0.002, 5.897, -7.274], [0.004, 11.813, -7.243], [2.078, 7.249, -7.288], [-2.074, 7.256, -7.285], [0.0, 10.455, -5.194], [0.0, 4.554, -5.194], [2.078, 2.951, -5.194], [2.078, 8.852, -5.194], [4.156, 5.901, -3.117], [-2.078, 7.249, -3.117], [0.0, 5.901, -3.117], [2.078, 7.249, -3.117], [0.0, 10.455, -1.039], [0.0, 4.554, -1.039], [2.078, 2.951, -1.039], [2.078, 8.852, -1.039], [4.156, 5.901, 1.039], [-2.078, 7.249, 1.039], [0.0, 5.901, 1.039], [2.078, 7.249, 1.039], [0.0, 10.455, 3.117], [0.0, 4.554, 3.117], [2.078, 2.951, 3.117], [2.078, 8.852, 3.117], [4.156, 5.901, 5.194], [-2.078, 7.249, 5.194], [0.0, 5.901, 5.194], [2.078, 7.249, 5.194], [-0.004, 4.525, 7.222], [-0.004, 10.453, 7.271], [2.064, 8.842, 7.292], [-2.075, 8.833, 7.314], [-0.022, 5.859, 9.267], [0.023, 11.792, 9.346], [2.063, 7.216, 9.374], [-2.068, 7.251, 9.441], [-0.065, 4.46, 11.275], [-0.079, 10.487, 11.451], [1.977, 8.712, 11.588], [-2.128, 8.761, 11.654], [0.267, 6.48, 13.008], [3.676, 6.737, 13.045], [-2.849, 4.699, 13.779], [-2.127, 7.685, 14.268], [2.169, 4.656, 14.576], [-1.284, 2.61, 15.072], [-0.727, 5.428, 15.426], [-3.931, 6.117, 15.994], [0.05, 8.948, 15.966], [1.462, 6.594, 16.805], [0.851, 3.516, 16.855], [-1.643, 7.104, 17.524], [-2.046, 4.174, 17.69], [-0.635, 1.74, 18.44], [3.208, 4.701, 18.312], [0.577, 8.133, 19.141], [0.269, 5.244, 19.128], [1.668, 2.789, 19.821], [-2.977, 5.837, 19.92], [-1.412, 3.462, 20.685], [2.45, 6.367, 20.745]]}, "structure_relaxed_in_r2scan": {"lattice_angstrom": [[4.156, 5.901, 0.0], [-4.156, 5.901, 0.0], [-0.369, 3.385, 39.884]], "species": ["Ag", "Sn", "Ag", "Ag", "Ag", "Sn", "Ag", "Ag", "Ag", "Sn", "As", "In", "In", "As", "Al", "As", "As", "Al", "As", "As", "In", "In", "Al", "Al", "As", "As", "As", "As", "In", "In", "Al", "As", "Al", "As", "As", "As", "In", "In", "Al", "As", "Al", "As", "As", "As", "In", "In", "Al", "As", "Al", "As", "As", "As", "In", "In", "Al", "Al", "As", "As", "As", "As", "In", "In", "Sn", "Ag", "Ag", "Ag", "Sn", "Sn", "Ag", "Ag", "Ag", "Ag", "Ag", "Sn", "Ag", "Ag", "Sn", "Ag", "Ag", "Ag", "Ag", "Sn", "Ag"], "cartesian_positions_angstrom": [[0.132, 6.489, -18.459], [-0.363, 3.452, -18.467], [-2.748, 6.838, -17.773], [1.07, 9.809, -17.586], [1.799, 4.63, -17.007], [-0.872, 8.256, -16.146], [1.72, 7.269, -15.976], [-0.903, 5.366, -16.02], [0.125, 2.583, -15.746], [-0.096, 11.538, -15.622], [-0.05, 4.649, -13.608], [2.159, 8.725, -13.623], [-2.081, 8.956, -13.501], [0.102, 10.386, -13.241], [-0.015, 5.869, -11.445], [2.069, 7.208, -11.455], [-2.063, 7.271, -11.466], [0.021, 11.847, -11.31], [-0.004, 4.546, -9.358], [0.02, 10.457, -9.292], [2.08, 8.833, -9.387], [-2.063, 8.863, -9.373], [0.001, 5.898, -7.277], [0.007, 11.815, -7.246], [2.078, 7.252, -7.281], [-2.071, 7.261, -7.284], [0.0, 10.455, -5.194], [0.0, 4.554, -5.194], [2.078, 2.951, -5.194], [2.078, 8.852, -5.194], [4.156, 5.901, -3.117], [-2.078, 7.249, -3.117], [0.0, 5.901, -3.117], [2.078, 7.249, -3.117], [0.0, 10.455, -1.039], [0.0, 4.554, -1.039], [2.078, 2.951, -1.039], [2.078, 8.852, -1.039], [4.156, 5.901, 1.039], [-2.078, 7.249, 1.039], [0.0, 5.901, 1.039], [2.078, 7.249, 1.039], [0.0, 10.455, 3.117], [0.0, 4.554, 3.117], [2.078, 2.951, 3.117], [2.078, 8.852, 3.117], [4.156, 5.901, 5.194], [-2.078, 7.249, 5.194], [0.0, 5.901, 5.194], [2.078, 7.249, 5.194], [-0.006, 4.523, 7.213], [-0.007, 10.458, 7.272], [2.06, 8.841, 7.291], [-2.075, 8.829, 7.318], [-0.026, 5.852, 9.263], [0.032, 11.798, 9.352], [2.065, 7.207, 9.354], [-2.066, 7.263, 9.434], [-0.103, 4.424, 11.242], [-0.09, 10.506, 11.452], [1.901, 8.707, 11.559], [-2.142, 8.766, 11.672], [0.236, 6.459, 12.994], [3.659, 6.704, 13.096], [-2.851, 4.648, 13.832], [-2.147, 7.644, 14.271], [2.152, 4.632, 14.58], [-1.212, 2.583, 15.141], [-0.68, 5.401, 15.422], [-3.921, 6.094, 16.038], [0.044, 8.935, 15.898], [1.482, 6.628, 16.818], [0.895, 3.503, 16.886], [-1.6, 7.098, 17.498], [-2.074, 4.155, 17.657], [-0.629, 1.777, 18.451], [3.21, 4.694, 18.337], [0.59, 8.13, 19.157], [0.254, 5.248, 19.071], [1.666, 2.825, 19.826], [-2.967, 5.886, 19.858], [-1.418, 3.534, 20.674], [2.431, 6.366, 20.707]]}}, {"contact_face": "(110)", "contact_strains_percent": [-2.2, -6.3], "area_angstrom2": 73.6, "formula": "Ag39Al18As39In21Sn16", "electron_barrier_eV": 0.69, "hole_barrier_eV": 0.67, "interface_energy_J_per_m2": 0.67, "k_mesh": [4, 4, 1], "largest_force_eV_per_angstrom": 0.047, "relaxation_settled": true, "thickest_mixed_layer_angstrom": 0.0, "contact_atoms": 55, "contact_atoms_over_3.6_angstrom_from_the_semiconductors": 40, "structure_from_the_learned_potential": {"lattice_angstrom": [[4.156, 5.901, 0.0], [-8.311, 5.901, 0.0], [3.41, -2.845, 42.07]], "species": ["Ag", "Ag", "Ag", "Ag", "Ag", "Ag", "Ag", "Sn", "Ag", "Ag", "Ag", "Ag", "Ag", "Sn", "Sn", "Sn", "In", "In", "In", "As", "As", "As", "As", "As", "Al", "As", "Al", "Al", "As", "As", "As", "In", "In", "In", "Al", "Al", "Al", "As", "As", "As", "As", "As", "As", "In", "In", "In", "Al", "As", "Al", "As", "Al", "As", "As", "As", "As", "In", "In", "In", "Al", "As", "Al", "As", "Al", "As", "As", "As", "As", "In", "In", "In", "Al", "As", "Al", "As", "Al", "As", "As", "As", "As", "In", "In", "In", "Al", "Al", "Al", "As", "As", "As", "As", "In", "As", "As", "In", "In", "Ag", "Ag", "Ag", "Sn", "Sn", "Sn", "Sn", "Ag", "Ag", "Ag", "Ag", "Ag", "Ag", "Ag", "Ag", "Ag", "Ag", "Ag", "Ag", "Sn", "Sn", "Sn", "Sn", "Ag", "Ag", "Ag", "Ag", "Ag", "Ag", "Ag", "Ag", "Ag", "Ag", "Ag", "Ag", "Sn", "Sn", "Sn", "Sn"], "cartesian_positions_angstrom": [[-1.495, 2.522, -18.838], [-5.439, 5.715, -18.684], [-4.674, 9.245, -18.581], [-0.458, 6.389, -18.536], [-8.176, 6.214, -17.818], [-0.013, 9.004, -17.564], [-3.006, 7.198, -17.338], [0.743, 3.805, -17.461], [-1.863, 4.504, -16.778], [-2.55, 9.932, -16.65], [-5.725, 7.61, -16.344], [1.947, 7.419, -16.24], [2.995, 4.462, -15.983], [-4.321, 5.312, -15.711], [-0.62, 6.675, -15.41], [0.236, 0.831, -15.034], [-1.972, 2.819, -13.69], [-1.991, 8.66, -13.72], [1.968, 2.967, -13.67], [-0.071, 4.671, -13.522], [-4.053, 10.378, -13.453], [-4.099, 4.376, -13.262], [-6.227, 7.287, -11.502], [2.091, 7.218, -11.491], [-0.021, 5.901, -11.395], [-2.095, 7.261, -11.453], [-4.151, 5.928, -11.361], [-4.138, 11.793, -11.37], [-0.001, 4.55, -9.339], [-4.154, 4.553, -9.324], [-4.144, 10.455, -9.316], [-2.074, 2.941, -9.398], [-6.23, 8.861, -9.376], [-2.074, 8.855, -9.365], [0.002, 5.902, -7.264], [-4.153, 5.905, -7.256], [-4.158, 11.818, -7.253], [2.075, 7.257, -7.29], [-6.231, 7.254, -7.287], [-2.075, 7.249, -7.28], [-4.156, 4.554, -5.194], [-4.156, 10.455, -5.194], [0.0, 4.554, -5.194], [-2.078, 8.852, -5.194], [2.078, 2.951, -5.194], [-2.078, 2.951, -5.194], [-4.156, 5.901, -3.117], [-2.078, 7.249, -3.117], [4.156, 5.901, -3.117], [-6.233, 7.249, -3.117], [0.0, 5.901, -3.117], [2.078, 7.249, -3.117], [-4.156, 4.554, -1.039], [-4.156, 10.455, -1.039], [0.0, 4.554, -1.039], [-2.078, 8.852, -1.039], [2.078, 2.951, -1.039], [-2.078, 2.951, -1.039], [-4.156, 5.901, 1.039], [-2.078, 7.249, 1.039], [4.156, 5.901, 1.039], [-6.233, 7.249, 1.039], [0.0, 5.901, 1.039], [2.078, 7.249, 1.039], [-4.156, 4.554, 3.117], [-4.156, 10.455, 3.117], [0.0, 4.554, 3.117], [-2.078, 8.852, 3.117], [-6.233, 8.852, 3.117], [-2.078, 2.951, 3.117], [-4.156, 5.901, 5.194], [-2.078, 7.249, 5.194], [4.156, 5.901, 5.194], [-6.233, 7.249, 5.194], [0.0, 5.901, 5.194], [2.078, 7.249, 5.194], [-0.008, 4.527, 7.233], [-4.145, 10.433, 7.234], [-4.161, 4.57, 7.294], [-2.099, 2.948, 7.282], [-6.228, 8.831, 7.3], [-2.069, 8.837, 7.298], [-4.155, 11.808, 9.257], [-0.035, 5.872, 9.283], [-4.132, 5.875, 9.398], [2.051, 7.19, 9.332], [-6.21, 7.24, 9.428], [-2.082, 7.264, 9.439], [-0.114, 4.536, 11.304], [-6.263, 8.997, 11.396], [-4.174, 10.659, 11.409], [-4.077, 4.476, 11.446], [-2.058, 2.769, 11.488], [-2.153, 8.953, 11.475], [-7.766, 6.352, 13.393], [-0.27, 5.799, 13.484], [-4.253, 8.432, 13.489], [-3.159, 5.853, 13.661], [2.032, 7.342, 14.12], [1.287, 3.144, 14.346], [-1.97, 9.952, 14.431], [-1.403, 3.912, 15.309], [-4.795, 10.57, 15.382], [-5.569, 6.677, 15.308], [-0.579, 7.733, 15.434], [0.895, 5.441, 16.186], [0.014, 1.392, 16.203], [-3.349, 8.238, 16.33], [-3.956, 4.505, 16.252], [-6.035, 8.806, 17.286], [-1.77, 5.94, 17.369], [-6.811, 5.026, 17.357], [-2.559, 2.14, 17.316], [-4.529, 6.504, 18.32], [-0.328, 3.629, 18.296], [2.986, 5.586, 18.324], [-1.141, 8.598, 18.266], [-7.235, 7.1, 19.364], [-3.057, 4.145, 19.359], [-3.883, 9.136, 19.345], [0.35, 6.288, 19.327], [-5.807, 4.747, 20.344], [-1.585, 1.86, 20.37], [1.781, 3.828, 20.337], [-2.336, 6.832, 20.311], [-4.32, 11.238, 21.332], [-0.09, 8.249, 21.441], [-5.104, 7.412, 21.312], [-0.858, 4.528, 21.27], [-2.82, 8.808, 22.422], [1.393, 5.943, 22.455], [0.561, 2.149, 22.38], [-3.556, 5.036, 22.221]]}, "structure_relaxed_in_r2scan": {"lattice_angstrom": [[4.156, 5.901, 0.0], [-8.311, 5.901, 0.0], [3.449, -2.861, 42.109]], "species": ["Ag", "Ag", "Ag", "Ag", "Ag", "Ag", "Ag", "Sn", "Ag", "Ag", "Ag", "Ag", "Ag", "Sn", "Sn", "Sn", "In", "In", "In", "As", "As", "As", "As", "As", "Al", "As", "Al", "Al", "As", "As", "As", "In", "In", "In", "Al", "Al", "Al", "As", "As", "As", "As", "As", "As", "In", "In", "In", "Al", "As", "Al", "As", "Al", "As", "As", "As", "As", "In", "In", "In", "Al", "As", "Al", "As", "Al", "As", "As", "As", "As", "In", "In", "In", "Al", "As", "Al", "As", "Al", "As", "As", "As", "As", "In", "In", "In", "Al", "Al", "Al", "As", "As", "As", "As", "In", "As", "As", "In", "In", "Ag", "Ag", "Ag", "Sn", "Sn", "Sn", "Sn", "Ag", "Ag", "Ag", "Ag", "Ag", "Ag", "Ag", "Ag", "Ag", "Ag", "Ag", "Ag", "Sn", "Sn", "Sn", "Sn", "Ag", "Ag", "Ag", "Ag", "Ag", "Ag", "Ag", "Ag", "Ag", "Ag", "Ag", "Ag", "Sn", "Sn", "Sn", "Sn"], "cartesian_positions_angstrom": [[-1.501, 2.54, -18.859], [-5.456, 5.739, -18.773], [-4.705, 9.219, -18.582], [-0.525, 6.44, -18.588], [-8.199, 6.223, -17.843], [-0.008, 9.027, -17.618], [-3.019, 7.251, -17.258], [0.739, 3.861, -17.447], [-1.867, 4.518, -16.786], [-2.526, 9.994, -16.711], [-5.766, 7.571, -16.36], [1.927, 7.472, -16.24], [3.014, 4.429, -15.997], [-4.307, 5.282, -15.71], [-0.626, 6.647, -15.429], [0.188, 0.809, -15.046], [-1.945, 2.827, -13.67], [-1.979, 8.62, -13.718], [1.981, 2.967, -13.684], [-0.051, 4.683, -13.5], [-4.036, 10.351, -13.448], [-4.104, 4.358, -13.257], [-6.222, 7.282, -11.514], [2.099, 7.214, -11.476], [-0.013, 5.897, -11.375], [-2.09, 7.25, -11.434], [-4.15, 5.912, -11.358], [-4.128, 11.784, -11.378], [0.008, 4.542, -9.321], [-4.149, 4.545, -9.313], [-4.139, 10.45, -9.315], [-2.067, 2.938, -9.4], [-6.223, 8.85, -9.39], [-2.07, 8.849, -9.363], [0.004, 5.904, -7.261], [-4.15, 5.905, -7.256], [-4.154, 11.816, -7.258], [2.079, 7.261, -7.288], [-6.226, 7.26, -7.291], [-2.073, 7.253, -7.275], [-4.156, 4.554, -5.194], [-4.156, 10.455, -5.194], [0.0, 4.554, -5.194], [-2.078, 8.852, -5.194], [2.078, 2.951, -5.194], [-2.078, 2.951, -5.194], [-4.156, 5.901, -3.117], [-2.078, 7.249, -3.117], [4.156, 5.901, -3.117], [-6.233, 7.249, -3.117], [0.0, 5.901, -3.117], [2.078, 7.249, -3.117], [-4.156, 4.554, -1.039], [-4.156, 10.455, -1.039], [0.0, 4.554, -1.039], [-2.078, 8.852, -1.039], [2.078, 2.951, -1.039], [-2.078, 2.951, -1.039], [-4.156, 5.901, 1.039], [-2.078, 7.249, 1.039], [4.156, 5.901, 1.039], [-6.233, 7.249, 1.039], [0.0, 5.901, 1.039], [2.078, 7.249, 1.039], [-4.156, 4.554, 3.117], [-4.156, 10.455, 3.117], [0.0, 4.554, 3.117], [-2.078, 8.852, 3.117], [-6.233, 8.852, 3.117], [-2.078, 2.951, 3.117], [-4.156, 5.901, 5.194], [-2.078, 7.249, 5.194], [4.156, 5.901, 5.194], [-6.233, 7.249, 5.194], [0.0, 5.901, 5.194], [2.078, 7.249, 5.194], [-0.01, 4.525, 7.228], [-4.143, 10.439, 7.23], [-4.158, 4.568, 7.281], [-2.101, 2.944, 7.291], [-6.226, 8.838, 7.303], [-2.07, 8.842, 7.299], [-4.137, 11.82, 9.255], [-0.03, 5.876, 9.28], [-4.121, 5.888, 9.38], [2.06, 7.19, 9.326], [-6.196, 7.256, 9.416], [-2.075, 7.276, 9.421], [-0.109, 4.525, 11.282], [-6.255, 8.991, 11.422], [-4.177, 10.675, 11.4], [-4.078, 4.467, 11.406], [-2.069, 2.766, 11.497], [-2.157, 8.975, 11.455], [-7.732, 6.355, 13.403], [-0.294, 5.767, 13.493], [-4.207, 8.362, 13.508], [-3.22, 5.766, 13.71], [2.039, 7.309, 14.137], [1.311, 3.142, 14.341], [-1.988, 9.967, 14.446], [-1.414, 3.892, 15.312], [-4.783, 10.555, 15.346], [-5.567, 6.68, 15.355], [-0.59, 7.723, 15.435], [0.892, 5.432, 16.16], [0.03, 1.368, 16.191], [-3.355, 8.267, 16.337], [-3.975, 4.459, 16.293], [-6.058, 8.825, 17.298], [-1.798, 5.936, 17.36], [-6.818, 5.008, 17.392], [-2.544, 2.115, 17.309], [-4.536, 6.53, 18.292], [-0.35, 3.651, 18.281], [2.982, 5.561, 18.334], [-1.143, 8.569, 18.3], [-7.262, 7.109, 19.366], [-3.065, 4.134, 19.36], [-3.889, 9.122, 19.355], [0.347, 6.306, 19.3], [-5.809, 4.755, 20.334], [-1.61, 1.864, 20.376], [1.773, 3.832, 20.32], [-2.336, 6.815, 20.315], [-4.321, 11.249, 21.351], [-0.116, 8.234, 21.49], [-5.116, 7.402, 21.329], [-0.835, 4.538, 21.242], [-2.843, 8.81, 22.438], [1.377, 5.92, 22.495], [0.575, 2.151, 22.393], [-3.531, 5.024, 22.224]]}}, {"contact_face": "(010)", "contact_strains_percent": [4.1, -5.8], "area_angstrom2": 98.1, "formula": "Ag57Al24As52In28Sn20", "electron_barrier_eV": 0.75, "hole_barrier_eV": 0.61, "interface_energy_J_per_m2": 0.67, "k_mesh": [4, 2, 1], "largest_force_eV_per_angstrom": 0.049, "relaxation_settled": true, "thickest_mixed_layer_angstrom": 0.0, "contact_atoms": 77, "contact_atoms_over_3.6_angstrom_from_the_semiconductors": 56, "structure_from_the_learned_potential": {"lattice_angstrom": [[4.156, 5.901, 0.0], [-12.467, 5.901, 0.0], [-5.654, -1.811, 42.504]], "species": ["Ag", "Ag", "Ag", "Ag", "Ag", "Ag", "Ag", "Ag", "Ag", "Sn", "Sn", "Ag", "Sn", "Ag", "Ag", "Ag", "Ag", "Sn", "Ag", "As", "In", "In", "As", "In", "As", "As", "In", "Al", "As", "Al", "As", "As", "Al", "Al", "As", "As", "As", "As", "As", "In", "In", "In", "In", "Al", "Al", "Al", "Al", "As", "As", "As", "As", "As", "As", "As", "As", "In", "In", "In", "In", "Al", "As", "Al", "As", "Al", "As", "Al", "As", "As", "As", "As", "As", "In", "In", "In", "In", "Al", "As", "Al", "As", "Al", "As", "Al", "As", "As", "As", "As", "As", "In", "In", "In", "In", "Al", "As", "Al", "As", "Al", "As", "Al", "As", "As", "As", "As", "As", "In", "In", "In", "In", "Al", "Al", "Al", "Al", "As", "As", "As", "As", "As", "As", "In", "As", "In", "As", "In", "In", "Ag", "Ag", "Sn", "Ag", "Ag", "Sn", "Sn", "Ag", "Ag", "Sn", "Ag", "Ag", "Ag", "Ag", "Ag", "Ag", "Ag", "Ag", "Ag", "Ag", "Ag", "Ag", "Sn", "Sn", "Sn", "Sn", "Ag", "Ag", "Ag", "Ag", "Ag", "Ag", "Ag", "Ag", "Sn", "Sn", "Sn", "Sn", "Ag", "Ag", "Ag", "Ag", "Ag", "Ag", "Ag", "Ag", "Ag", "Ag", "Ag", "Ag", "Ag", "Ag", "Ag", "Ag", "Sn", "Sn", "Sn", "Sn"], "cartesian_positions_angstrom": [[-7.007, 9.746, -17.796], [0.069, 2.314, -17.907], [-8.149, 7.025, -17.883], [-1.007, 6.49, -17.807], [-3.243, 8.228, -17.722], [-6.105, 5.146, -17.698], [-2.181, 3.934, -17.528], [3.246, 5.571, -17.671], [-6.422, 12.318, -16.599], [0.644, 4.632, -16.277], [-4.907, 3.059, -16.291], [-9.396, 9.023, -16.266], [-5.821, 7.674, -16.227], [-3.684, 5.853, -15.973], [1.544, 7.386, -16.139], [-4.469, 10.273, -16.264], [-8.251, 6.817, -14.93], [-0.264, 0.643, -14.969], [-1.093, 6.53, -14.863], [-3.976, 4.746, -13.577], [-10.51, 8.536, -13.706], [-6.301, 8.889, -13.585], [-8.324, 4.598, -13.513], [-1.963, 9.069, -13.54], [-8.489, 10.352, -13.328], [-0.032, 4.454, -13.485], [-2.122, 2.841, -13.605], [-4.095, 5.964, -11.453], [-6.222, 7.253, -11.487], [-8.304, 5.891, -11.4], [-10.421, 7.182, -11.436], [-2.015, 7.318, -11.524], [-8.357, 11.751, -11.299], [0.018, 5.886, -11.437], [-2.088, 1.336, -11.43], [-4.136, 4.613, -9.371], [-8.299, 4.542, -9.337], [-8.318, 10.407, -9.267], [-0.01, 4.548, -9.357], [-6.218, 8.832, -9.373], [-10.413, 8.836, -9.373], [-2.037, 8.88, -9.379], [-2.101, 2.963, -9.36], [-4.144, 5.916, -7.265], [-8.31, 5.902, -7.266], [-8.317, 11.809, -7.244], [0.0, 5.899, -7.273], [-6.23, 7.245, -7.279], [-2.064, 7.265, -7.296], [-10.393, 7.242, -7.277], [-2.083, 1.352, -7.283], [-8.311, 4.554, -5.194], [-4.156, 4.554, -5.194], [-8.311, 10.455, -5.194], [0.0, 4.554, -5.194], [-6.233, 8.852, -5.194], [-6.233, 2.951, -5.194], [2.078, 2.951, -5.194], [-2.078, 2.951, -5.194], [-8.311, 5.901, -3.117], [-6.233, 7.249, -3.117], [-4.156, 5.901, -3.117], [-2.078, 7.249, -3.117], [4.156, 5.901, -3.117], [-10.389, 7.249, -3.117], [0.0, 5.901, -3.117], [-2.078, 1.348, -3.117], [-8.311, 4.554, -1.039], [-4.156, 4.554, -1.039], [-8.311, 10.455, -1.039], [0.0, 4.554, -1.039], [-6.233, 8.852, -1.039], [-6.233, 2.951, -1.039], [2.078, 2.951, -1.039], [-2.078, 2.951, -1.039], [-8.311, 5.901, 1.039], [-6.233, 7.249, 1.039], [-4.156, 5.901, 1.039], [-2.078, 7.249, 1.039], [4.156, 5.901, 1.039], [-10.389, 7.249, 1.039], [0.0, 5.901, 1.039], [-2.078, 1.348, 1.039], [-8.311, 4.554, 3.117], [-4.156, 4.554, 3.117], [-8.311, 10.455, 3.117], [0.0, 4.554, 3.117], [-6.233, 8.852, 3.117], [-6.233, 2.951, 3.117], [2.078, 2.951, 3.117], [-2.078, 2.951, 3.117], [-8.311, 5.901, 5.194], [-6.233, 7.249, 5.194], [-4.156, 5.901, 5.194], [-2.078, 7.249, 5.194], [4.156, 5.901, 5.194], [-10.389, 7.249, 5.194], [0.0, 5.901, 5.194], [-2.078, 1.348, 5.194], [-0.027, 4.533, 7.267], [-8.321, 4.524, 7.244], [-8.309, 10.455, 7.265], [-4.131, 4.58, 7.274], [-2.051, 8.876, 7.266], [-10.396, 8.86, 7.282], [-6.248, 8.831, 7.286], [-2.1, 2.921, 7.306], [-0.022, 5.864, 9.341], [-8.311, 11.833, 9.312], [-8.345, 5.845, 9.319], [-4.103, 5.951, 9.336], [-10.379, 7.259, 9.378], [-6.255, 7.181, 9.347], [-2.03, 7.317, 9.405], [-2.116, 1.296, 9.39], [-0.125, 4.343, 11.323], [-8.334, 10.519, 11.374], [-6.136, 3.16, 11.429], [-8.369, 4.509, 11.397], [-6.336, 8.807, 11.389], [-3.969, 4.726, 11.44], [-10.354, 8.806, 11.53], [-2.212, 2.711, 11.627], [-1.821, 6.285, 12.636], [-8.956, 6.578, 12.828], [-11.764, 5.797, 13.73], [-4.219, 5.543, 13.947], [1.572, 7.144, 13.915], [-6.37, 7.329, 13.947], [0.256, 4.602, 14.045], [-5.152, 10.029, 14.128], [-10.253, 8.49, 14.275], [-5.087, 2.686, 14.13], [-2.51, 3.673, 15.336], [-6.653, 4.764, 15.381], [-7.6, 9.34, 15.546], [-0.307, 1.95, 15.537], [-3.721, 7.981, 15.448], [2.694, 5.172, 15.625], [-1.492, 6.247, 15.598], [-8.697, 6.632, 15.729], [-0.108, 4.317, 17.166], [-5.389, 2.8, 17.062], [-6.245, 7.307, 17.079], [-11.438, 5.848, 17.134], [1.154, 7.102, 17.017], [-4.044, 5.505, 16.996], [-5.003, 10.024, 17.051], [-10.242, 8.566, 17.148], [-2.66, 3.606, 18.592], [-3.724, 8.008, 18.597], [-8.844, 6.59, 18.693], [2.57, 5.132, 18.611], [-0.436, 1.875, 18.639], [-1.52, 6.277, 18.614], [-6.651, 4.845, 18.546], [-7.671, 9.272, 18.612], [-0.038, 4.364, 20.134], [-5.274, 2.862, 20.061], [-6.303, 7.279, 20.154], [-11.47, 5.822, 20.158], [1.201, 7.113, 20.159], [-4.019, 5.565, 20.164], [-5.039, 10.006, 20.149], [-10.208, 8.589, 20.175], [-0.372, 1.91, 21.674], [-1.48, 6.311, 21.6], [-6.711, 4.794, 21.604], [-7.684, 9.25, 21.689], [-2.593, 3.65, 21.73], [-3.707, 7.999, 21.694], [-8.912, 6.55, 21.716], [2.603, 5.16, 21.658], [0.014, 4.417, 23.101], [-5.253, 2.865, 23.035], [-6.4, 7.188, 23.185], [-11.415, 5.812, 23.167], [1.228, 7.146, 23.278], [-4.052, 5.577, 23.286], [-5.044, 9.902, 23.273], [-10.165, 8.59, 23.287]]}, "structure_relaxed_in_r2scan": {"lattice_angstrom": [[4.156, 5.901, 0.0], [-12.467, 5.901, 0.0], [-5.66, -1.839, 42.493]], "species": ["Ag", "Ag", "Ag", "Ag", "Ag", "Ag", "Ag", "Ag", "Ag", "Sn", "Sn", "Ag", "Sn", "Ag", "Ag", "Ag", "Ag", "Sn", "Ag", "As", "In", "In", "As", "In", "As", "As", "In", "Al", "As", "Al", "As", "As", "Al", "Al", "As", "As", "As", "As", "As", "In", "In", "In", "In", "Al", "Al", "Al", "Al", "As", "As", "As", "As", "As", "As", "As", "As", "In", "In", "In", "In", "Al", "As", "Al", "As", "Al", "As", "Al", "As", "As", "As", "As", "As", "In", "In", "In", "In", "Al", "As", "Al", "As", "Al", "As", "Al", "As", "As", "As", "As", "As", "In", "In", "In", "In", "Al", "As", "Al", "As", "Al", "As", "Al", "As", "As", "As", "As", "As", "In", "In", "In", "In", "Al", "Al", "Al", "Al", "As", "As", "As", "As", "As", "As", "In", "As", "In", "As", "In", "In", "Ag", "Ag", "Sn", "Ag", "Ag", "Sn", "Sn", "Ag", "Ag", "Sn", "Ag", "Ag", "Ag", "Ag", "Ag", "Ag", "Ag", "Ag", "Ag", "Ag", "Ag", "Ag", "Sn", "Sn", "Sn", "Sn", "Ag", "Ag", "Ag", "Ag", "Ag", "Ag", "Ag", "Ag", "Sn", "Sn", "Sn", "Sn", "Ag", "Ag", "Ag", "Ag", "Ag", "Ag", "Ag", "Ag", "Ag", "Ag", "Ag", "Ag", "Ag", "Ag", "Ag", "Ag", "Sn", "Sn", "Sn", "Sn"], "cartesian_positions_angstrom": [[-7.009, 9.769, -17.795], [0.03, 2.343, -17.912], [-8.173, 7.037, -17.9], [-1.037, 6.49, -17.825], [-3.252, 8.23, -17.74], [-6.11, 5.172, -17.694], [-2.236, 3.952, -17.579], [3.236, 5.581, -17.707], [-6.431, 12.369, -16.551], [0.638, 4.661, -16.315], [-4.959, 3.058, -16.303], [-9.374, 9.04, -16.269], [-5.822, 7.689, -16.256], [-3.698, 5.852, -15.962], [1.533, 7.432, -16.142], [-4.454, 10.311, -16.298], [-8.213, 6.823, -14.926], [-0.322, 0.534, -15.004], [-1.112, 6.523, -14.898], [-3.966, 4.748, -13.537], [-10.486, 8.553, -13.717], [-6.282, 8.829, -13.59], [-8.318, 4.556, -13.544], [-1.94, 9.044, -13.537], [-8.457, 10.321, -13.283], [-0.037, 4.442, -13.492], [-2.128, 2.837, -13.624], [-4.085, 5.965, -11.423], [-6.223, 7.236, -11.465], [-8.302, 5.862, -11.43], [-10.412, 7.177, -11.447], [-2.007, 7.326, -11.491], [-8.35, 11.758, -11.292], [0.012, 5.874, -11.438], [-2.089, 1.329, -11.439], [-4.127, 4.608, -9.348], [-8.303, 4.542, -9.342], [-8.317, 10.406, -9.262], [-0.009, 4.542, -9.355], [-6.22, 8.83, -9.374], [-10.408, 8.83, -9.392], [-2.036, 8.888, -9.371], [-2.099, 2.954, -9.376], [-4.144, 5.92, -7.26], [-8.312, 5.901, -7.271], [-8.318, 11.81, -7.245], [0.001, 5.899, -7.275], [-6.231, 7.251, -7.275], [-2.063, 7.271, -7.292], [-10.394, 7.252, -7.285], [-2.083, 1.358, -7.285], [-8.311, 4.554, -5.194], [-4.156, 4.554, -5.194], [-8.311, 10.455, -5.194], [0.0, 4.554, -5.194], [-6.233, 8.852, -5.194], [-6.233, 2.951, -5.194], [2.078, 2.951, -5.194], [-2.078, 2.951, -5.194], [-8.311, 5.901, -3.117], [-6.233, 7.249, -3.117], [-4.156, 5.901, -3.117], [-2.078, 7.249, -3.117], [4.156, 5.901, -3.117], [-10.389, 7.249, -3.117], [0.0, 5.901, -3.117], [-2.078, 1.348, -3.117], [-8.311, 4.554, -1.039], [-4.156, 4.554, -1.039], [-8.311, 10.455, -1.039], [0.0, 4.554, -1.039], [-6.233, 8.852, -1.039], [-6.233, 2.951, -1.039], [2.078, 2.951, -1.039], [-2.078, 2.951, -1.039], [-8.311, 5.901, 1.039], [-6.233, 7.249, 1.039], [-4.156, 5.901, 1.039], [-2.078, 7.249, 1.039], [4.156, 5.901, 1.039], [-10.389, 7.249, 1.039], [0.0, 5.901, 1.039], [-2.078, 1.348, 1.039], [-8.311, 4.554, 3.117], [-4.156, 4.554, 3.117], [-8.311, 10.455, 3.117], [0.0, 4.554, 3.117], [-6.233, 8.852, 3.117], [-6.233, 2.951, 3.117], [2.078, 2.951, 3.117], [-2.078, 2.951, 3.117], [-8.311, 5.901, 5.194], [-6.233, 7.249, 5.194], [-4.156, 5.901, 5.194], [-2.078, 7.249, 5.194], [4.156, 5.901, 5.194], [-10.389, 7.249, 5.194], [0.0, 5.901, 5.194], [-2.078, 1.348, 5.194], [-0.022, 4.524, 7.258], [-8.324, 4.523, 7.239], [-8.304, 10.453, 7.262], [-4.129, 4.58, 7.268], [-2.051, 8.88, 7.26], [-10.389, 8.855, 7.286], [-6.248, 8.825, 7.291], [-2.1, 2.92, 7.306], [-0.03, 5.863, 9.331], [-8.312, 11.83, 9.315], [-8.344, 5.824, 9.328], [-4.099, 5.957, 9.33], [-10.373, 7.255, 9.378], [-6.259, 7.172, 9.34], [-2.031, 7.327, 9.371], [-2.116, 1.288, 9.37], [-0.136, 4.37, 11.329], [-8.325, 10.521, 11.387], [-6.111, 3.112, 11.444], [-8.356, 4.463, 11.395], [-6.339, 8.778, 11.408], [-3.974, 4.729, 11.427], [-10.371, 8.835, 11.518], [-2.218, 2.716, 11.603], [-1.872, 6.306, 12.686], [-8.918, 6.585, 12.79], [-11.776, 5.813, 13.757], [-4.226, 5.51, 13.971], [1.625, 7.176, 13.913], [-6.375, 7.317, 13.992], [0.237, 4.621, 14.083], [-5.166, 10.044, 14.12], [-10.256, 8.479, 14.252], [-5.088, 2.656, 14.148], [-2.525, 3.673, 15.419], [-6.659, 4.746, 15.409], [-7.618, 9.329, 15.561], [-0.309, 1.965, 15.565], [-3.733, 7.972, 15.438], [2.675, 5.162, 15.627], [-1.528, 6.244, 15.646], [-8.705, 6.618, 15.73], [-0.106, 4.325, 17.188], [-5.401, 2.8, 17.076], [-6.266, 7.305, 17.113], [-11.44, 5.852, 17.134], [1.146, 7.103, 17.017], [-4.065, 5.522, 17.023], [-5.022, 10.009, 17.034], [-10.246, 8.574, 17.122], [-2.652, 3.618, 18.587], [-3.727, 8.002, 18.58], [-8.837, 6.607, 18.675], [2.594, 5.149, 18.597], [-0.417, 1.888, 18.666], [-1.527, 6.271, 18.64], [-6.665, 4.841, 18.563], [-7.667, 9.275, 18.633], [-0.0, 4.383, 20.144], [-5.257, 2.879, 20.061], [-6.292, 7.272, 20.184], [-11.45, 5.837, 20.152], [1.213, 7.122, 20.138], [-4.009, 5.566, 20.2], [-5.028, 10.002, 20.121], [-10.19, 8.602, 20.159], [-0.364, 1.917, 21.681], [-1.46, 6.317, 21.592], [-6.725, 4.781, 21.599], [-7.706, 9.232, 21.686], [-2.559, 3.659, 21.724], [-3.689, 8.004, 21.693], [-8.91, 6.545, 21.699], [2.612, 5.166, 21.638], [0.008, 4.421, 23.12], [-5.252, 2.871, 23.02], [-6.419, 7.174, 23.193], [-11.436, 5.81, 23.139], [1.211, 7.133, 23.235], [-4.062, 5.57, 23.27], [-5.082, 9.906, 23.22], [-10.189, 8.567, 23.268]]}}], "run_times": ["structure search with the learned potential PET-MAD, 4 runs (83 to 188 atoms): 386 to 768 s each on 16 vCPUs (AMD EPYC, Intel Xeon).", "r²SCAN relaxation in our DFT code, 2 runs (181 to 188 atoms): 143 to 197 s each on 60 vCPUs (AMD EPYC).", "r²SCAN single point in our DFT code (188 atoms): 913 s on 60 vCPUs (Intel Xeon).", "r²SCAN relaxation in our DFT code, 2 runs (83 to 133 atoms): 198 to 293 s each on 16 vCPUs (AMD EPYC, Intel Xeon).", "r²SCAN single point in our DFT code (83 atoms): 156 s on 16 vCPUs (Intel Xeon).", "r²SCAN single point in our DFT code, 2 runs (133 to 181 atoms): 134 to 379 s each on 60 vCPUs (AMD EPYC, Intel Xeon)."]}